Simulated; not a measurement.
{"series": "Zn(C2H5)*, on the clean faces of conductors", "what_changes": "the face", "about": "These values are gathered from the members' own records, and the series may have further members that aren't given here. A pair of members is compared in the methods that have both. The methods disagree on it if two put it in opposite orders, each by more than any stated margin, and it's otherwise too close to tell if one is within that margin. Signs are counted likewise. A percentage is null where the mean size is within the margin. Agreement between methods doesn't show that they're right.", "quantities": [{"quantity": "the energy of Zn(solid) + 2 CH4(g) → Zn(C2H5)* + 1.5 H2(g), in eV", "methods_and_checks": ["Plane-wave PAW DFT. rev-vdW-DF2 made the structures and vibrations, from starts that learned potentials proposed, and r²SCAN+rVV10, optB88-vdW and RPBE are single points on those structures. optB88-vdW is close kin to rev-vdW-DF2, so their agreement shows little, and RPBE has no dispersion, so it binds large fragments too weakly. A star marks what is adsorbed. Each fragment is alone in its cell on a clean face, where a film that grows is crowded and rough. Energies are electronic, with no zero-point energy unless they say so. Against 9 binding energies of H, O and small molecules on Ru, Rh and Ir, derived from measurements, the mean absolute error was 0.33 eV (29% of the mean size) in rev-vdW-DF2, 0.49 (43%) in r²SCAN+rVV10, 0.33 (29%) in optB88-vdW and 0.29 (25%) in RPBE. In rev-vdW-DF2, all of them were too strong. RPBE's error is mostly that of NH₃ and two alkanes, which it binds too weakly or not at all. In rev-vdW-DF2, 7 differences between them of over 0.2 eV (0.61 on average) were 25% off, and 100% had the right sign. So rev-vdW-DF2 missed our pass mark (0.2 eV and 25%, with differences under 50% off and 85% right in sign). Trends between faces are barely tested. No measured case had a halogen, a precursor or a large ligand, or was on Mo or a compound. In all 26 whole reactions that were checked against tabulated enthalpies (of metal halides, carbonyls and RuO₄), all four methods put the way from the gaseous precursor to the film too far uphill, by a mean 1.6 to 1.9 eV a molecule (47% to 57% of the mean size). Their spread doesn't show this error, and how it's shared among the steps is unknown."], "members": [{"member": "Co(0001)", "rev-vdW-DF2": 0.77, "r²SCAN+rVV10": 0.95, "optB88-vdW": 0.72, "RPBE": 1.13}, {"member": "Cu(111)", "rev-vdW-DF2": 1.05, "r²SCAN+rVV10": 1.17, "optB88-vdW": 0.98, "RPBE": 1.37}, {"member": "Ir(111)", "rev-vdW-DF2": 0.38, "r²SCAN+rVV10": 0.45, "optB88-vdW": 0.33, "RPBE": 0.81}, {"member": "Mo(110)", "rev-vdW-DF2": 0.81, "r²SCAN+rVV10": 0.98, "optB88-vdW": 0.75, "RPBE": 1.15}, {"member": "Ni(111)", "rev-vdW-DF2": 0.63, "r²SCAN+rVV10": 0.89, "optB88-vdW": 0.56, "RPBE": 1.02}, {"member": "Pt(111)", "rev-vdW-DF2": 0.16, "r²SCAN+rVV10": 0.21, "optB88-vdW": 0.1, "RPBE": 0.62}, {"member": "Rh(111)", "rev-vdW-DF2": 0.5, "r²SCAN+rVV10": 0.64, "optB88-vdW": 0.45, "RPBE": 0.92}, {"member": "Ru(0001)", "rev-vdW-DF2": 0.63, "r²SCAN+rVV10": 0.78, "optB88-vdW": 0.58, "RPBE": 1.02}, {"member": "W(110)", "rev-vdW-DF2": 0.71, "r²SCAN+rVV10": 0.81, "optB88-vdW": 0.67, "RPBE": 1.05}], "agreement": {"margin": 0.05, "all methods but RPBE": {"on_each_member's_sign": {"agree": 9, "disagree": 0}, "on_each_pair's_order": {"agree": 31, "disagree": 1, "too_close_to_tell": 4}}, "all methods": {"on_each_member's_sign": {"agree": 9, "disagree": 0}, "on_each_pair's_order": {"agree": 31, "disagree": 1, "too_close_to_tell": 4}}, "r²SCAN+rVV10 against rev-vdW-DF2": {"on_each_member's_sign": {"agree": 9, "disagree": 0}, "on_each_pair's_order": {"agree": 32, "disagree": 1, "too_close_to_tell": 3}, "mean_difference": 0.138, "mean_absolute_difference_as_percent_of_the_mean_size": 22.0, "mean_absolute_difference_in_changes_between_members_as_percent_of_their_mean_size": 24.5}, "optB88-vdW against rev-vdW-DF2": {"on_each_member's_sign": {"agree": 9, "disagree": 0}, "on_each_pair's_order": {"agree": 33, "disagree": 0, "too_close_to_tell": 3}, "mean_difference": -0.0556, "mean_absolute_difference_as_percent_of_the_mean_size": 8.9, "mean_absolute_difference_in_changes_between_members_as_percent_of_their_mean_size": 3.8}, "RPBE against rev-vdW-DF2": {"on_each_member's_sign": {"agree": 9, "disagree": 0}, "on_each_pair's_order": {"agree": 32, "disagree": 0, "too_close_to_tell": 4}, "mean_difference": 0.383, "mean_absolute_difference_as_percent_of_the_mean_size": 61.2, "mean_absolute_difference_in_changes_between_members_as_percent_of_their_mean_size": 18.6}}}]}